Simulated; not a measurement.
{"formula": "SiC", "space_group": "R3m", "property": "lattice thermal conductivity", "of": {"temperature_K": 600}, "method": {"name": "the phonons' Boltzmann equation with three-phonon, four-phonon and isotope scattering, and wave-like tunnelling between branches, on forces from r²SCAN", "program": "The DFT code, phono3py 4.13 and FourPhonon 1.3, with our own scripts for the force constants", "known_error": "In our test of r²SCAN near 300 K on 44 crystals that are bonded in three dimensions, it lay typically 13% above single crystals' measured values and 50% above polycrystals', and one in ten was off by a factor of 2."}, "notes": ["The conductivity is a mean over directions, for the perfect lattice as it is at 0 K, whether or not that survives to this temperature.", "The force constants were fitted to the forces in 86 randomly displaced supercells, with Born charges found by perturbation theory with r²SCAN.", "The strongest bonds set the cubic forces' share, which says little of a loosely held atom.", "The carriers' medians are weighted by the heat that each mode carries, and that of the free path needn't be the product of the other two. These medians follow whichever modes still carry the heat, so more scattering can raise them.", "Branches are counted from the lowest at each wavevector.", "The phonons' mesh has 507 wavevectors, and a listed mode's share of the heat is that of all its equivalent wavevectors together. The modes nearest Γ also stand for the longer waves that the mesh misses, so their shares, and those of the lowest frequencies, depend on the mesh.", "Tunnelling between branches is in the conductivity, and is left out of the shares of the heat and of the medians.", "The grains' walls are taken to scatter every phonon. The values by axis within one grain have the bulk crystal's tunnelling.", "An element's sites are numbered in the order in which the structure lists them.", "Wavevectors q are in the reciprocal axes of the conventional cell.", "The remaining notes are on the crystal's structure and ground state.", "The gap in r²SCAN is typically 20 to 30% too narrow, by our tests."], "caution": "The crystal's structure or ground state is in some doubt; see the notes after the results.", "values": {"conductivity_W_per_m_K": 140, "conductivity_by_axis_W_per_m_K": {"a": 150, "b": 150, "c": 110}, "isotopically_pure_conductivity_W_per_m_K": 150, "conductivity_in_100_nm_grains_W_per_m_K": 61, "conductivity_by_axis_within_one_100_nm_grain_W_per_m_K": {"a": 68, "b": 68, "c": 47}, "frequency_below_which_heat_is_carried_in_100_nm_grains_cm-1": {"50%": 295, "90%": 473}, "percent_of_heat_by_the_lowest_three_branches_in_100_nm_grains": 24, "lattice_thermal_diffusivity_mm2_per_s": 42, "isochoric_heat_capacity_MJ_per_m3_K": 3.33, "heat_carriers": {"median_free_path_nm": 110, "median_speed_km_per_s": 6.9, "median_lifetime_ps": 18, "percent_of_heat_capacity_that_carries_half_the_heat": 1.9}, "frequency_below_which_heat_is_carried_cm-1": {"50%": 197, "90%": 396}, "percent_of_heat_by_frequency_cm-1": {"0 to 50": 4, "50 to 100": 13, "100 to 150": 21, "150 to 200": 12, "200 to 250": 9, "250 to 300": 15, "300 to 350": 10, "350 to 400": 6, "400 to 450": 3, "450 to 500": 2, "over 500": 4}, "percent_of_heat_by_branch": {"1": 17, "2": 14, "3": 11, "4": 6, "5": 10, "6": 4, "7 to 48": 37}, "modes_that_carry_the_most_heat": [{"branch": 1, "at": "q = (1/13, 0, 0)", "equivalent_wavevectors": 6, "frequency_cm-1": 70, "speed_km_per_s": 7.2, "lifetime_ps": 180, "percent_of_heat": 4.3}, {"branch": 3, "at": "q = (1/13, 0, 0)", "equivalent_wavevectors": 6, "frequency_cm-1": 122, "speed_km_per_s": 12, "lifetime_ps": 58, "percent_of_heat": 4.1}, {"branch": 2, "at": "q = (1/13, 0, 0)", "equivalent_wavevectors": 6, "frequency_cm-1": 74, "speed_km_per_s": 7.5, "lifetime_ps": 120, "percent_of_heat": 3.1}, {"branch": 5, "at": "q = (1/13, 0, 1)", "equivalent_wavevectors": 6, "frequency_cm-1": 132, "speed_km_per_s": 12, "lifetime_ps": 60, "percent_of_heat": 3.0}, {"branch": 5, "at": "q = (0, 1/13, 1)", "equivalent_wavevectors": 6, "frequency_cm-1": 138, "speed_km_per_s": 12, "lifetime_ps": 48, "percent_of_heat": 2.6}, {"branch": 2, "at": "q = (0, 0, 1)", "equivalent_wavevectors": 2, "frequency_cm-1": 40, "speed_km_per_s": 7.2, "lifetime_ps": 470, "percent_of_heat": 2.1}, {"branch": 1, "at": "q = (0, 0, 1)", "equivalent_wavevectors": 2, "frequency_cm-1": 40, "speed_km_per_s": 7.2, "lifetime_ps": 470, "percent_of_heat": 2.1}, {"branch": 3, "at": "q = (0, 0, 1)", "equivalent_wavevectors": 2, "frequency_cm-1": 74, "speed_km_per_s": 13, "lifetime_ps": 110, "percent_of_heat": 1.6}], "heat_capacity_weighted_anharmonic_linewidth_percent_of_frequency": 0.38, "cubic_forces_at_classical_thermal_displacements_percent_of_harmonic": 15, "four_phonon_percent_of_heat_carrying_phonons_scattering": 3, "tunnelling_percent_of_conductivity": 1}, "structure": {"cell": {"a": 3.079, "c": 60.41}, "sites": [["Si", "3a", 0, 0, 0], ["Si", "3a", 0, 0, 0.0834], ["Si", "3a", 0, 0, 0.2083], ["Si", "3a", 0, 0, 0.2917], ["Si", "3a", 0, 0, 0.4584], ["Si", "3a", 0, 0, 0.5833], ["Si", "3a", 0, 0, 0.7084], ["Si", "3a", 0, 0, 0.8333], ["C", "3a", 0, 0, 0.0312], ["C", "3a", 0, 0, 0.1146], ["C", "3a", 0, 0, 0.2395], ["C", "3a", 0, 0, 0.3229], ["C", "3a", 0, 0, 0.4896], ["C", "3a", 0, 0, 0.6147], ["C", "3a", 0, 0, 0.7397], ["C", "3a", 0, 0, 0.8646]], "relaxed_in": "r²SCAN", "starting_structure": "a measured one from the Crystallography Open Database"}, "ground_state": {"method": "r²SCAN", "program": "dft", "energy_above_hull_meV_per_atom": 0, "magnetic_order": "none"}, "notes_on_the_results": {"notes": ["The conductivity would be 4% higher without four-phonon scattering, and 4% lower in the relaxation-time approximation.", "Our own correction for the longest sound waves, which phono3py's mesh samples poorly, gives 10% of the conductivity.", "By the fitted force constants, the lowest optical mode at Γ is 115 cm⁻¹, moving the atoms mostly perpendicular to c, with 71% of its kinetic energy on Si (18% on Si1 and 17% on Si8) and 29% on C; and the lowest mode of the waves that double the cell, at q = (0, 0, 3/2), is 60 cm⁻¹, moving the atoms mostly perpendicular to c, with 70% of its kinetic energy on Si (17% on Si8 and 16% on Si3) and 30% on C.", "A separate calculation of its harmonic spectrum, by frozen waves, found no imaginary mode at its own wavevectors.", "The remaining notes are on the crystal's structure and ground state.", "One structure of this formula that might lie lower, SiC (a second form in space group R3m, with 98 atoms in its primitive cell), went uncalculated, so the energy above the hull may be too low."]}, "run_times": {"this_property": ["Drawing of randomly displaced supercells: 3 s on 4 vCPUs (AMD EPYC).", "r²SCAN single point, 51 runs: from 5 s (80 atoms, 6 k-points) to 23 s (80 atoms, 30 k-points) on 16 vCPUs, summing to 8.3 min.", "r²SCAN single point, 39 runs: from 7 s (48 atoms, 9 k-points) to 38 s (80 atoms, 12 k-points) on 4 vCPUs, summing to 11 min.", "r²SCAN DFPT permittivity and Born charges with their ground state (16 atoms, 64 k-points, further k-points of its own for the field's response): 16 s on 16 vCPUs (AMD EPYC).", "phono3py and FourPhonon, phonon Boltzmann transport with three-phonon scattering and randomly sampled four-phonon processes, after a fit of force constants to given forces (16 atoms, 507 three-phonon q-points): 4.7 min on 16 vCPUs (AMD EPYC).", "Together these used 4.2 vCPU-hours."]}}